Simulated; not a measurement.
{"formula": "MnRuSe2", "space_group": "P-4m2", "property": "relaxed structure and formation energy", "method": {"name": "r²SCAN+rVV10", "program": "dft", "known_error": "On layered crystals in our tests, it missed measured formation enthalpies by 0.08 eV per atom and volumes by 1.9% on average. Its competing phases and elements may have used any of our builds. Put on one zero, their energies agreed within 0.13 meV per atom in nine of ten, but about one magnetic run in fifty ended in another state."}, "notes": ["A learned potential took the relaxation's first steps, and DFT finished it. No distortion of lower symmetry was looked for, except any that an order of spins or orbitals brings, so the crystal may be unstable against one.", "The hull is built from a list of measured and predicted phases of these elements, in the same method. Most of those were relaxed by a learned potential and then loosely by DFT, which in a few left the potential's cell as it was.", "In our tests the cohesive energies of 22 transition metals missed by 0.4 eV per atom on average, and a compound carries its elements' errors in proportion.", "The states at the Fermi level are averaged over about 0.1 eV.", "Our list of phases has no other structure of this formula, so none was compared.", "Without a U, r²SCAN+rVV10 can turn an insulating sulfide or selenide with moments into a metal, as r²SCAN did GaV₄S₈ in our tests, though most such metals had no gap in HSE06 either.", "The calculation leaves out spin–orbit coupling, which is strong on Ru, and can change or remove the moments, and with them the order and any gap.", "r²SCAN+rVV10 can give a metal moments that are too large, or that the real one lacks, and can choose the wrong order."], "structure": {"cell": {"a": 3.812, "c": 5.62}, "sites": [["Mn", "1a", 0, 0, 0], ["Ru", "1b", 0.5, 0.5, 0], ["Se", "2g", 0, 0.5, 0.2738]], "relaxed_in": "r²SCAN+rVV10", "before_relaxation": {"source": "a calculated one from the Alexandria database", "space_group": "P-4m2", "cell": {"a": 3.828, "c": 6.111}, "sites": [["Mn", "1a", 0, 0, 0], ["Ru", "1b", 0.5, 0.5, 0], ["Se", "2g", 0, 0.5, 0.2492]]}}, "values": {"formation_energy_eV_per_atom": -0.359, "energy_above_hull_meV_per_atom": 312, "cohesive_energy_eV_per_atom": 4.25, "band_gap_eV": 0.0, "states_at_fermi_level_per_eV_per_atom": 0.39, "unenhanced_sommerfeld_coefficient_mJ_per_K2_per_mol_of_atoms": 0.92, "density_g_per_cm3": 6.38, "volume_Å3_per_atom": 20.42, "magnetic_order": "antiferromagnetic", "kind_of_order_is_decided_in_this_method": true, "net_moment_μB_per_formula_unit": 0.0, "dimensions_of_bonding": 2, "is_polar": false, "nearest_neighbours_Å": {"Mn–Se": 2.45, "Ru–Se": 2.45}, "neighbours": {"Mn": "4 Se at 2.45 Å and 4 Ru at 2.70 Å [MnSe₄ tetrahedron, angles 102 to 113°]", "Ru": "4 Se at 2.45 Å and 4 Mn at 2.70 Å [RuSe₄ tetrahedron, angles 102 to 113°]", "Se": "2 Mn at 2.45 Å and 2 Ru at 2.45 Å"}, "shortest_distances_of_other_pairs_Å": {"Mn–Mn": 3.81, "Ru–Ru": 3.81}, "lowest_mixture_of_other_formulas": [{"formula": "MnSe", "space_group": "P6_3/mmc", "share_of_atoms": 0.5, "formation_energy_eV_per_atom": -0.93, "structure_is_from": "the Materials Project"}, {"formula": "RuSe2", "space_group": "Pa-3", "share_of_atoms": 0.375, "formation_energy_eV_per_atom": -0.55, "structure_is_from": "the Materials Project"}, {"formula": "Ru", "share_of_atoms": 0.125}], "energy_above_that_mixture_meV_per_atom": 312}, "notes_on_the_results": {"notes": ["Through its 4 Se, Mn shares edges with 4 Ru, and corners with 4 Mn (Mn–Se–Mn 102°). Through its 4 Se, Ru shares edges with 4 Mn, and corners with 4 Ru (Ru–Se–Ru 102°).", "The strongest bonds, judged by their lengths, form layers, and the shortest contact between those is Se–Se at 3.71 Å.", "The formation energy is relative to antiferromagnetic δ-Mn (lower in r²SCAN+rVV10 than its usual form), hcp Ru and trigonal Se."]}, "run_times": {"relaxation_and_ground_state": ["The learned potential PET-OMat, first guess at the structure, which DFT may not use (4 atoms): 8 s on 4 vCPUs (AMD EPYC).", "r²SCAN+rVV10 single point, 5 runs (4 atoms, spin-polarised): from 21 s (392 k-points, light settings) to 33 s (384 k-points, light settings) on 4 vCPUs (AMD EPYC), summing to 2.4 min.", "r²SCAN+rVV10 relaxation (4 atoms, 400 k-points, spin-polarised, 8 steps): 39 s on 4 vCPUs (AMD EPYC).", "r²SCAN+rVV10 relaxation, 3 runs (spin-polarised): from 8 s (4 atoms, 490 k-points, 5 steps) to 42 s (8 atoms, 1,296 k-points, 6 steps) on 16 vCPUs (AMD EPYC), summing to 76 s.", "r²SCAN+rVV10 single point, 12 runs (spin-polarised, light settings): from 10 s (4 atoms, 392 k-points) to 31 s (8 atoms, 256 k-points) on 4 vCPUs (AMD EPYC), summing to 3.2 min.", "r²SCAN+rVV10 single point, 2 runs (16 atoms, spin-polarised, light settings): 11 s (98 k-points) and 23 s (128 k-points) on 16 vCPUs (AMD EPYC).", "r²SCAN+rVV10 single point with band energies (8 atoms, 1,296 k-points, bands at 126 k-points, spin-polarised): 30 s on 16 vCPUs (AMD EPYC).", "Together these used 63 vCPU-minutes."]}}